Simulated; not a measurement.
{"material": "amorphous Sb₃₉Te₆₁", "family": "selector and phase-change alloys", "design": {"base": "Te", "second": "Sb", "second_percent": 39, "third": null, "third_percent": 0, "fourth": null, "fourth_percent": 0}, "nominal_atomic_percent": {"Sb": 39.0, "Te": 61.0}, "method": "One cell of this glass, which learned potentials quenched from the melt and DFT then relaxed. One cell's values scatter about the glass's. The melts were cooled under a load, which was chosen to bring six trial glasses near their measured densities. So fast a quench leaves more disorder than a real glass has, and the composition may really crystallise or unmix. VASP then calculated the cells in r²SCAN+rVV10 at one k-point, without spin. A cell counts as relaxed if no force is over 0.15 eV/Å. A learned potential proposes how the ions follow a strain or a field, and directions in which it slides are pinned. That can leave one cell's modulus a fifth too high. The moduli are Voigt's averages, an upper bound. Neighbours are counted within 0.4 Å of the sum of their covalent radii but not across four-membered rings, and their means are over the atoms. The mean bond length averages each kind of bond's median. The formation energy is from the elements' crystals and molecules, whose runs had their own cutoff and k-meshes, with no correction. The electrons' responses are plain r²SCAN's. The spectrum is of independent electrons on a finer mesh, with the empty bands raised by HSE06's shift. Tauc's line is fitted where α is 100,000 to 400,000 per cm. The index is at 1550 nm, from that spectrum alone. The index leaves out the defects' absorption, below the Tauc gap or under 0.25 eV in r²SCAN. A nearly gapless cell's index can be a fifth from the others'.", "check_against_measurements": {"summary": "Against measurements on chalcogenide films and glasses, this method's mean error, and its root-mean-square error in a change, were: density 3% low and 4% (32 cases, and 1 with no value); Young's modulus 14% low and 20% (32 cases); index 7% high and 11% (18 cases); dielectric constant κ 4% high and 24% (8 cases, and 2 with no value); Tauc gap 22% low and 29% (27 cases). Over amorphous materials of all sorts, they were 1% high and 2% for 50 bond lengths, and 1% high and 13% for 53 coordination numbers. Between like materials the Tauc gap did no better than predicting no change. There were too few cases to judge dielectric constant κ. No formation energy or thermal conductivity was compared.", "properties": {"density": {"bar": "met", "least_change_taken_as_resolved": "10%"}, "Young's modulus": {"bar": "missed, with an error in a change of 20%, against a bar of 13% and 44% for predicting no change", "least_change_taken_as_resolved": "22%"}, "refractive index": {"bar": "missed, with an error in a change of 11%, against a bar of 3.5% and 22% for predicting no change", "least_change_taken_as_resolved": "13%"}, "mean bond length": {"bar": "missed, with an error in a change of 2.7% among films, against a bar of 2% and 22% for predicting no change", "least_change_taken_as_resolved": "4%"}, "mean coordination number": {"bar": "missed, with an error in a change of 13% (15% among films), against a bar of 10% and 69% for predicting no change", "least_change_taken_as_resolved": "17%"}}, "failed": {"Tauc gap, between like materials": "an error in a change of 29%, against a bar of 9% and 24% for predicting no change"}}, "atoms_in_the_cell": {"Sb": 38, "Te": 60}, "density_g_per_cm3": 5.868, "youngs_modulus_gpa": 21.627, "mean_coordination": 2.633, "mean_bond_length_angstrom": 2.892, "formation_energy_ev_per_atom": -0.002, "refractive_index": 5.148, "tauc_gap_ev": 0.667, "bulk_modulus_gpa": 18.969, "shear_modulus_gpa": 8.255, "hse06_gap_between_levels_at_gamma_ev": 1.062, "failures": ["It gave no response to a field. The electrons didn't reach self-consistency."], "structure_from_the_learned_potential": {"cubic_cell_side_angstrom": 15.023, "positions_angstrom": {"Sb": [[13.043, 1.72, 0.816], [14.709, 3.139, 9.318], [8.04, 14.249, 2.344], [10.481, 12.054, 14.537], [2.656, 6.635, 3.773], [11.799, 1.246, 4.337], [2.245, 13.74, 5.838], [3.3, 0.77, 10.711], [2.388, 2.855, 5.093], [6.307, 7.251, 14.728], [6.479, 9.963, 6.931], [9.727, 4.74, 4.853], [12.701, 10.171, 3.448], [5.529, 1.072, 7.565], [5.676, 5.369, 6.15], [2.28, 10.863, 2.557], [9.969, 1.6, 7.85], [8.504, 4.089, 13.174], [9.267, 11.626, 10.092], [5.007, 5.741, 11.149], [0.713, 12.238, 12.935], [12.99, 9.681, 7.685], [2.848, 8.798, 12.713], [6.888, 0.346, 13.765], [8.999, 8.976, 3.864], [12.133, 5.929, 11.031], [14.77, 7.054, 1.875], [10.103, 6.404, 1.327], [5.89, 12.747, 3.861], [13.435, 5.327, 3.893], [0.957, 7.12, 9.329], [10.422, 0.385, 11.216], [10.146, 12.544, 6.224], [2.237, 0.135, 1.94], [0.585, 2.269, 12.84], [5.033, 12.049, 11.665], [9.523, 6.234, 8.042], [13.505, 10.531, 12.091]], "Te": [[4.276, 0.335, 4.697], [13.485, 12.171, 1.155], [12.973, 2.747, 11.543], [5.704, 2.803, 12.27], [14.817, 7.916, 11.808], [6.937, 2.524, 9.774], [9.524, 1.489, 14.067], [6.172, 1.158, 1.413], [3.754, 14.348, 13.145], [14.516, 4.386, 14.751], [7.106, 12.727, 6.592], [4.349, 4.166, 3.521], [14.332, 2.299, 3.237], [9.582, 10.228, 12.542], [12.388, 8.271, 0.93], [13.263, 11.885, 5.875], [11.981, 3.115, 6.563], [13.453, 5.748, 8.494], [3.861, 8.188, 10.082], [7.416, 6.933, 12.131], [12.037, 13.728, 12.839], [0.84, 10.226, 14.967], [3.452, 11.256, 5.427], [1.825, 4.036, 1.207], [0.376, 8.959, 3.946], [11.651, 14.463, 8.668], [4.198, 13.898, 8.823], [1.629, 4.363, 10.966], [6.778, 6.706, 8.457], [10.021, 4.193, 10.068], [9.244, 9.293, 6.733], [13.457, 11.783, 9.617], [9.154, 0.15, 5.462], [8.768, 8.769, 0.573], [6.317, 9.875, 3.691], [10.554, 8.088, 9.942], [11.636, 14.279, 1.815], [3.972, 13.001, 1.219], [2.376, 11.318, 10.802], [0.111, 0.025, 14.884], [7.77, 3.184, 6.129], [12.02, 7.679, 5.136], [7.968, 14.021, 10.782], [11.065, 5.206, 14.012], [3.571, 3.158, 7.693], [3.601, 6.093, 13.625], [3.723, 7.57, 6.181], [0.755, 9.329, 7.565], [7.372, 6.345, 3.999], [10.191, 2.877, 2.653], [9.995, 11.674, 3.44], [0.536, 13.451, 3.55], [7.674, 12.669, 15.022], [7.345, 4.71, 0.7], [3.301, 2.297, 14.613], [6.863, 10.151, 9.876], [5.097, 10.228, 13.86], [0.574, 0.179, 10.63], [0.544, 5.172, 5.763], [3.693, 8.369, 1.716]]}}, "structure_relaxed_by_dft": {"cubic_cell_side_angstrom": 15.148, "positions_angstrom": {"Sb": [[13.309, 2.227, 0.595], [14.827, 3.077, 9.469], [8.083, 14.131, 2.13], [10.819, 12.394, 15.014], [2.555, 6.894, 3.761], [12.037, 1.272, 4.302], [2.329, 13.939, 6.121], [3.258, 0.828, 10.508], [2.41, 2.766, 5.139], [6.2, 7.44, 14.858], [6.461, 9.867, 7.04], [9.75, 4.728, 4.963], [12.68, 10.307, 3.352], [5.716, 1.192, 7.615], [5.676, 5.211, 6.087], [2.065, 11.075, 2.464], [10.071, 1.518, 7.819], [8.509, 4.35, 13.029], [9.513, 11.528, 10.239], [5.055, 5.86, 11.219], [0.82, 13.138, 11.841], [13.057, 9.599, 7.585], [2.831, 8.934, 12.858], [6.952, 0.427, 13.671], [9.161, 8.955, 4.06], [12.128, 5.749, 11.142], [14.684, 7.173, 1.873], [9.639, 6.346, 1.327], [5.789, 12.517, 4.226], [13.472, 5.37, 3.913], [0.683, 7.209, 9.816], [10.677, 0.42, 11.37], [10.914, 12.753, 6.903], [2.3, 0.192, 2.108], [1.047, 2.231, 13.116], [5.199, 12.221, 11.656], [9.562, 6.251, 8.028], [13.27, 10.675, 12.581]], "Te": [[4.348, 0.25, 4.794], [13.567, 12.339, 1.424], [13.266, 2.594, 11.754], [5.593, 2.814, 12.355], [14.429, 8.018, 12.225], [7.051, 2.28, 9.96], [9.498, 1.643, 13.869], [6.509, 1.15, 1.29], [3.356, 14.598, 12.98], [14.94, 4.38, 14.576], [7.237, 12.602, 6.697], [4.314, 4.069, 3.479], [14.463, 2.673, 3.133], [10.393, 10.202, 12.682], [12.203, 8.349, 1.16], [13.574, 11.977, 6.018], [12.106, 3.082, 6.543], [13.611, 5.653, 8.664], [3.792, 8.289, 10.239], [7.387, 7.182, 12.274], [12.288, 13.933, 13.074], [0.338, 10.76, 0.151], [3.483, 11.38, 5.559], [2.031, 4.35, 1.381], [0.364, 8.835, 4.049], [12.098, 14.681, 8.693], [4.585, 14.05, 8.874], [1.743, 4.273, 11.013], [6.766, 6.513, 8.485], [10.048, 4.074, 10.119], [9.227, 9.172, 6.911], [13.907, 11.71, 10.097], [9.623, 14.956, 5.566], [8.639, 8.882, 0.652], [6.386, 9.652, 3.989], [10.569, 7.947, 10.044], [10.86, 14.787, 1.627], [3.774, 13.113, 1.176], [2.675, 11.437, 10.489], [0.035, 0.125, 0.088], [7.835, 2.879, 5.904], [12.155, 7.764, 5.554], [8.316, 14.001, 10.803], [10.971, 5.447, 14.143], [3.587, 3.146, 7.735], [3.581, 6.246, 13.667], [3.803, 7.461, 6.227], [0.674, 9.055, 7.648], [7.44, 6.262, 4.041], [10.292, 2.876, 2.751], [10.139, 11.611, 3.58], [0.528, 13.947, 3.887], [7.879, 12.786, 14.795], [7.217, 4.787, 0.517], [3.384, 2.498, 14.898], [6.953, 10.274, 10.136], [5.053, 10.379, 13.911], [0.658, 15.043, 9.765], [0.59, 5.227, 5.679], [3.584, 8.8, 1.622]]}}, "run_times": ["melt and quench on a learned NEP in LAMMPS, and an anneal on PET-MAD-S 1.6, 6 runs (98 to 102 atoms): 1,410 to 1,587 s each on 4 vCPUs (AMD EPYC).", "r²SCAN+rVV10 relaxation in VASP, 6 runs (98 to 102 atoms): 662 to 2,867 s each on 16 vCPUs (AMD EPYC, Intel Xeon).", "r²SCAN response to a field in VASP, with no result, 3 runs: 54 to 8,787 s each on 16 vCPUs (AMD EPYC, Intel Xeon).", "r²SCAN+rVV10 elastic constants in VASP, 6 runs (98 to 102 atoms): 839 to 1,548 s each on 16 vCPUs (AMD EPYC, Intel Xeon).", "HSE06 levels in VASP, 4 runs (98 to 102 atoms): 148 to 190 s each on 16 vCPUs (AMD EPYC, Intel Xeon).", "r²SCAN optical spectrum in VASP, 4 runs (98 to 102 atoms): 566 to 1,087 s each on 16 vCPUs (AMD EPYC).", "r²SCAN response to a field in VASP (102 atoms): 5,180 s on 16 vCPUs (Intel Xeon)."]}